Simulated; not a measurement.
{"formula": "SrCaSbF2", "space_group": "I4mm", "property": "orbital make-up of the electronic states", "method": {"name": "r²SCAN, with Löwdin's projections of the states", "program": "our DFT code", "known_error": "In our tests on 61 crystals, our DFT code and VASP agreed within 0.05 eV on a centre and 1 point on a share nine times in ten, but another choice of orbitals often changes a share by 10 to 60% of itself, and typically moves a centre by 0.1 eV, or by 0.3 for an early metal's d and 0.7 for a metal's p."}, "notes": ["Our DFT code projects the states on free atoms' orbitals, made orthogonal by Löwdin's method, and our own script averages over energy, so counts and shares are approximate.", "A shell's centre is the mean energy of the middle 80% of its filled states, over all its element's atoms, and its marks are the means around their 10% and 90% points. Its count includes its share of the bonds, so a formally empty shell has one too.", "What a shell has below the lowest energy that is counted, as in the 2s bands of N, O and F, is left out, so its count can be short.", "Energies are from the Fermi level, and states are counted down to −12 eV, or −17 for Sb 5s. A shell may have gaps between its marks, so its centre is a mean and needn't be a level. Weight in a distant band can pull a mark far out, and the centre too.", "Densities of states are of both spins, and are converged to about 5%, except beside narrow peaks and in dips. Those at the Fermi level are averaged over about 0.1 eV, so beside a steep edge they take in its tail.", "The rest of the states lies in shells that aren't named, such as most elements' outer s, or in no orbital, as between the atoms. Most metals' empty p shells aren't projected on, so their neighbours' counts and shares take in part of that weight.", "The empty d shells of Sr and Ca are projected on for the shares, and not for the counts.", "The d shells of Sr and Ca are wide enough to take in part of the neighbours' states, so their weight at the Fermi level can be too high.", "These states are calculated without spin–orbit coupling, which would split Sb 5p."], "values": {"filled_shells": {"Sb 5s": {"electrons_per_atom": 1.8, "centre_eV": -8.75, "lower_mark_eV": -9.4, "upper_mark_eV": -7.2}, "Sb 5p": {"electrons_per_atom": 4.4, "centre_eV": -1.81, "lower_mark_eV": -2.9, "upper_mark_eV": -0.7}, "F 2p": {"electrons_per_atom": 5.8, "centre_eV": -6.8, "lower_mark_eV": -7.4, "upper_mark_eV": -6.1}}, "states_at_the_fermi_level_per_eV_per_atom": 0.14, "mean_states_per_eV_per_atom_in_ranges_from_the_fermi_level": {"−1.5 to 0 eV": 0.26, "−0.3 to 0 eV": 0.14, "0 to 0.3 eV": 0.14, "0 to 1.5 eV": 0.13}, "shares_at_the_fermi_level_percent": {"Sb 5p": 75, "Sr 4d": 9, "Ca 3d": 8, "Sb 5s": 2, "F 2p": 1, "the rest": 4}, "states_at_the_fermi_level_per_eV_per_atom_of_its_element": {"Sr 4d": 0.067, "Ca 3d": 0.06, "Sb 5s": 0.017, "Sb 5p": 0.54, "F 2p": 0.002}}, "structure": {"cell": {"a": 3.916, "c": 13.882}, "sites": [["Sr", "2a", 0, 0, 0], ["Ca", "2a", 0, 0, 0.3022], ["Sb", "2a", 0, 0, 0.6548], ["F", "4b", 0, 0.5, 0.3929]], "relaxed_in": "r²SCAN", "starting_structure": "a calculated one from the Alexandria database"}, "ground_state": {"method": "r²SCAN", "program": "our DFT code", "energy_above_hull_meV_per_atom": 39, "magnetic_order": "none"}, "notes_on_the_results": {"notes": ["Within 1.5 eV of the Fermi level the density of states, per eV and atom and averaged over about 0.1 eV, is highest (0.78) at the lower end of that range. Within 1.5 eV of the Fermi level it is lowest (0.000) at the upper end of that range."]}, "run_times": {"this_property": ["Our DFT code, r²SCAN single point with density of states, 2 runs (5 atoms, 10×10×10 k-mesh, 17×17×17 k-mesh for the density of states): 19 to 20 s each on 16 vCPUs (Intel Xeon).", "Of these, the runs added for the analysis of the shells (methods run: r²SCAN) used 5.3 vCPU-minutes.", "Of these, the runs added for the analysis of the Fermi level (methods run: r²SCAN) used 5.1 vCPU-minutes.", "A calculation may also rest on runs that weren't added for it."]}}